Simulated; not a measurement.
{"formula": "Eu2SeAt2", "space_group": "R-3m", "property": "refractive index and optical absorption", "method": {"name": "r²SCAN+rVV10 by independent particles, moved to HSE06's gap, without excitons, local fields, phonons or spin–orbit coupling", "program": "dft", "known_error": "In our test on PbTe, whose gap spin–orbit coupling nearly closes, this method falsely made it a solar cell of 28% efficiency."}, "notes": ["Spin–orbit coupling, which is left out, may change the gap and this spectrum.", "The onsets share the error of HSE06's gap. In our tests on three rock-salt chalcogenides of divalent europium, HSE06's gap was 1 to 1.5 eV narrower than the measured one, and we have no test on its other compounds.", "Coordinates of k are in the reciprocal axes of the conventional cell.", "The remaining notes are on the crystal's structure and ground state.", "Nearly all the compounds of At from which the hull is built are copies of like elements' compounds, so a missing competing phase is likelier than usual.", "r²SCAN can make the volume of a compound of divalent Eu 5% too small. Spin–orbit coupling, left out unless a result names it, is strong in At. In our r²SCAN tests it raised four astatides' formation energies by 0.2 eV per At atom, lowered KAtF₄'s by as much, and narrowed the astatides' gaps by up to 0.9 eV.", "r²SCAN puts europium's filled 4f states too high, so the real gap may be much wider than r²SCAN's.", "With spin–orbit coupling a gap in r²SCAN+rVV10 is usually too narrow, so it needn't be nearer the real one than the gap without.", "r²SCAN+rVV10 can choose the wrong magnetic order, or give one to a crystal that really has none."], "caution": "Some of these results are doubtful; see the notes after them.", "structure": {"cell": {"a": 4.477, "c": 32.732}, "sites": [["Eu", "6c", 0, 0, 0.3851], ["Se", "3a", 0, 0, 0], ["At", "6c", 0, 0, 0.2191]], "relaxed_in": "r²SCAN+rVV10", "starting_structure": "a guess, made by putting other elements into a structure that a learned potential had relaxed, and scaling its cell"}, "values": {"refractive_index_at_long_wavelengths": 2.39, "electronic_permittivity": 5.69, "refractive_index_at_589_nm": 2.42, "refractive_index_at_589_nm_by_polarisation": {"across c": 2.44, "along c": 2.58}, "birefringence_at_long_wavelengths": 0.211, "birefringence_at_589_nm": 0.131, "abbe_number": null, "onset_of_direct_absorption_at_1_per_μm_eV": 1.92, "onset_above_band_gap_eV": 0.25, "onset_of_direct_absorption_at_10_per_μm_eV": 1.93, "direct_absorption_at_589_nm_per_μm": 30, "efficiency_of_an_ideal_solar_cell_0.5_μm_thick_by_direct_absorption_percent": 20.7}, "ground_state": {"method": "r²SCAN+rVV10", "program": "dft", "energy_above_hull_meV_per_atom": 21, "magnetic_order": "ferromagnetic", "kind_of_order_is_decided_in_this_method": false}, "notes_on_the_results": {"notes": ["Spin–orbit coupling takes much of r²SCAN+rVV10's gap, so this spectrum, which lacks it, may be far from the real one.", "Every transition is moved up by 1.68 eV, which makes the least direct gap 1.92 eV, as in HSE06. The band gap in HSE06 is 1.67 eV, and without phonons nothing is absorbed between the two.", "The transition across r²SCAN+rVV10's least direct gap, at the zone-boundary point k = (0.5, 0, 0.5), is weak: its Kane energy 2|p|²/m is 0.21 eV, as a mean over polarisations (0.32 across c and 0.00 along c). The first transition at that point whose mean Kane energy is 1 eV or more lies 2.76 eV higher. But absorption is strong just above that gap, so the transition across the least direct gap doesn't describe the edge.", "The polarisations' onsets lie close together: their spread, from where one reaches 1 per μm to where all do, is 0.04 eV.", "Up to 9 eV, the mean ε₂, smoothed by 0.1 eV, has peaks of 6.7 at 2.1 eV and 7.3 at 8.1 eV.", "Light of 589 nm lies above the direct gap, so the index there is the real part of a complex one, which we haven't tested and which can change fast with the wavelength. The mean index doesn't rise from 656 nm to 486, where it is 3.49 and 1.99, so it has no Abbe number.", "Sunlight (AM1.5G) offers 23.2 mA/cm² above the band gap of 1.67 eV, of which a film 500 nm thick on a mirror, with no reflection at its front, absorbs 16.5 by direct transitions. With only the radiative loss of a perfect absorber with that gap, a film's efficiency would be 20.7%. That is as uncertain as the absorption near the edge.", "The shift exceeds the gap that it corrects, so the strength of the absorption near the edge is uncertain. Where that absorption is strong, the index is uncertain too, even at long wavelengths. In a magnet one shift for all transitions is crude, and those within an ion's own shell, which colour many such crystals, are missing. Local fields would lower the index and the absorption most for light polarised perpendicular to its layers. In our tests on four layered semiconductors, that index less the one within the layers was 0.2 to 0.6 too high, so a large birefringence may be half the real one, and a small one many times too small or of the wrong sign. With At, spin–orbit coupling could lower the edge by anything from almost nothing to about 1.2 eV, and no value from this spectrum is corrected for that. If p, d or f levels of At form a band edge, spin–orbit coupling mixes them, which can brighten a weak or forbidden transition, though not one that parity forbids. r²SCAN+rVV10 misplaces the f levels of Eu, so the transitions from or to them are unreliable.", "The remaining notes are on the crystal's structure and ground state.", "The magnetic order is undecided, since the lowest states are too close to rank with confidence."]}, "run_times": {"this_property": ["HSE06 single point with band energies (5 atoms, 49 k-points, bands at 3 k-points, spin-polarised): 58 s on 16 vCPUs (Intel Xeon).", "r²SCAN+rVV10 single point with independent-particle optics, 2 runs (5 atoms, 338 k-points, spin-polarised): 2.5 min (1 k-point for the optics, 32 empty bands) and 95 min (57 empty bands, k·p interpolation between the k-points) on 4 vCPUs (Intel Xeon).", "Together these used 6.7 vCPU-hours."]}}